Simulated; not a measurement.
{"formula": "Ba4AgSb3O12", "space_group": "Im-3m", "property": "Mössbauer parameters", "of": {"nucleus": "121Sb"}, "method": {"name": "r²SCAN", "program": "dft", "known_error": "In our tests its isomer shifts missed 16 measured ones by 0.5 mm/s on average, and its quadrupole couplings missed 83 measured ones of various elements, three of them Sb's, by 10% in the median."}, "notes": ["The parameters are for atoms at rest. Velocities are for the γ ray of 37.13 keV. The coupling is eQVzz, for the ground level's tabulated quadrupole moment Q of −543 mb (Stone, IAEA, INDC(NDS)-0833, 2021).", "The isomer shift is against InSb, from the density at the nucleus by a straight line that is fitted to the measured shifts of 16 sites. In our tests that line put InSb itself at +0.47 mm/s, and not at zero. How well it ranks similar crystals hasn't been tested.", "Spin–orbit coupling is left out, which can move the gradients at and beside Sb. In our tests it moved some heavy elements' by next to nothing, and Bi's in Bi₂Se₃ by over half.", "The remaining notes are on the crystal's structure and ground state.", "r²SCAN puts Cu's and Ag's filled d levels too high, so such a compound's gap is typically 0.8 to 1.5 eV too narrow, and can close."], "values": {"sites": {"Sb": {"isomer_shift_mm_per_s": 6.08, "quadrupole_coupling_mm_per_s": 13.6, "Vzz_1e21_V_per_m2": -31.0, "asymmetry": 0, "Vzz_axis": "along ⟨100⟩ (towards a neighbouring O)"}}}, "structure": {"cell": {"a": 8.362}, "sites": [["Ag", "2a", 0, 0, 0], ["Ba", "8c", 0.25, 0.25, 0.25], ["Sb", "6b", 0, 0.5, 0.5], ["O", "12d", 0.25, 0, 0.5], ["O", "12e", 0.2739, 0, 0]], "relaxed_in": "r²SCAN", "starting_structure": "a calculated one from the Alexandria database"}, "ground_state": {"method": "r²SCAN", "program": "dft", "energy_above_hull_meV_per_atom": 0, "magnetic_order": "none"}, "notes_on_the_results": {"notes": ["By Löwdin's projections, Sb's valence shell holds 1.00 s and 1.78 p electrons, of which the p orbital along the axis of Vzz holds 0.60 electrons, and the two across it 0.59 each on average. These counts move charge from anions to cations, so they compare only between sites with like neighbours, and to about 0.03 electron. In our tests an imbalance of under 0.2 electron followed the gradient poorly. In a few test crystals an s electron was worth about −19 mm/s of shift, and a p electron +1."]}, "run_times": {"this_property": ["r²SCAN single point with electric field gradients (20 atoms, 5×5×5 k-mesh): 9 s on 4 vCPUs (AMD EPYC).", "r²SCAN single point (20 atoms, 5×5×5 k-mesh): 12 s on 4 vCPUs (AMD EPYC).", "Together these used 84 vCPU-seconds."]}}